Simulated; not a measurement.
{"formula": "LiInO2", "space_group": "I4_1/amd", "property": "lattice thermal conductivity", "of": {"temperature_K": 600}, "method": {"name": "the phonons' Boltzmann equation with three-phonon, four-phonon and isotope scattering, and wave-like tunnelling between branches, on forces from r²SCAN", "program": "The DFT code, phono3py 4.13 and FourPhonon 1.3, with our own scripts for the force constants", "known_error": "In our tests near 300 K, some in PBEsol, crystals that were too anharmonic for this method or had imaginary modes came out at 0.3 to 4 times the measured value."}, "notes": ["The crystal is taken as perfectly ordered, and any mixing of its elements on one kind of site, as in a solid solution, would usually lower the conductivity, and greatly if their masses differ widely.", "Wavevectors q are in the reciprocal axes of the conventional cell.", "The remaining notes are on the crystal's structure and ground state.", "The gap in r²SCAN is typically 20 to 30% too narrow, by our tests."], "caution": "Some of these results are doubtful; see the notes after them.", "values": {"conductivity_W_per_m_K": null}, "structure": {"origin_choice": 2, "cell": {"a": 4.325, "c": 9.319}, "sites": [["Li", "4a", 0, 0.75, 0.125], ["In", "4b", 0, 0.25, 0.375], ["O", "8e", 0, 0.25, 0.141]], "relaxed_in": "r²SCAN", "starting_structure": "a calculated one from the Materials Project"}, "ground_state": {"method": "r²SCAN", "program": "dft", "energy_above_hull_meV_per_atom": 0, "magnetic_order": "none"}, "notes_on_the_results": {"notes": ["The conductivity isn't settled, since at 600 K the calculated widths of its phonons are on average 42.7% of their frequencies, counting none as over 100%, and we trust this perturbation theory only up to 8%. Without four-phonon scattering, whose calculated rates are unsure once they are so high, the mean width would be 11.1%. The fitted force constants give no imaginary phonon.", "The solution itself came to 1.31 W/(m K), as a mean over directions. That and the figures below may be far off, and count as no values. In our tests, crystals that were too anharmonic mostly came out at 0.4 to 0.9 times their measured conductivities, but CuI at 4 times. The force constants were fitted to the forces in 90 randomly displaced supercells, with Born charges found by perturbation theory with r²SCAN.", "By direction, the solution came to 1.29 W/(m K) in the plane of a and b, and 1.35 along c.", "The heat capacity is 3.60 MJ/(m³ K). In displacements as large as classical thermal motion's, the cubic forces are 22% of the harmonic ones. The strongest bonds set that figure, which says little of a loosely held atom. Over all the modes, most of which carry little heat, the phonons' widths are on average 42.7% of their frequencies, and would be 11.1% without four-phonon scattering. Four-phonon collisions make 43% of the scattering of those that carry the heat.", "Half of the heat is carried by phonons below 74 cm⁻¹, and nine tenths below 491, in a spectrum that reaches 670. Half is carried by free paths of over 3.3 nm, in modes that hold 0.43% of the heat capacity. Half is carried by phonons that are faster than 3.3 km/s, and half by those that live longer than 0.77 ps. These medians follow whichever modes still carry the heat, so more scattering can raise them.", "By frequency, in steps of 100 cm⁻¹ from zero, the shares of the heat are 60, 9, 6, 4, 12 and 6%, with 3% above 600. By branch, counted from the lowest at each wavevector, the first 6 carry 8, 46, 9, 1, 2 and 2%, and the other 18 together 32%.", "These are the 8 modes with the largest shares of the heat on this mesh of 1,210 wavevectors, each with its number of equivalent wavevectors, its frequency, speed and lifetime, and their joint share: branch 2 at q = (1/11, 0, 0), ×4, 27 cm⁻¹, 3.8 km/s, 12 ps, 8.2%; branch 2 at q = (2/11, 0, 1/5), ×8, 58 cm⁻¹, 3.3 km/s, 10 ps, 7.1%; branch 2 at q = (1/11, 0, 1/5), ×8, 37 cm⁻¹, 3.6 km/s, 4.1 ps, 4.4%; branch 1 at q = (0, 0, 1/5), ×2, 26 cm⁻¹, 3.5 km/s, 13 ps, 3.9%; branch 2 at q = (0, 0, 1/5), ×2, 26 cm⁻¹, 3.5 km/s, 13 ps, 3.9%; branch 2 at q = (2/11, 0, 0), ×4, 53 cm⁻¹, 3.4 km/s, 10 ps, 3.9%; branch 2 at q = (1/11, 0, 2/5), ×8, 56 cm⁻¹, 3.2 km/s, 5.4 ps, 3.5%; branch 2 at q = (2/11, 0, 2/5), ×8, 71 cm⁻¹, 3.0 km/s, 5.0 ps, 2.7%. The modes nearest Γ also stand for the longer waves that the mesh misses, so their shares, and those of the lowest frequencies, depend on the mesh. The four-phonon rates are sampled at random, so the lifetime and share of a mode that is scattered mostly that way can be far off.", "It would be 139% higher without four-phonon scattering, the same with one isotope of each element, and 1% higher by relaxation times. The rise without four-phonon scattering is more than those collisions' share suggests, partly since it rests on modes with little other scattering, which are sampled coarsely. Tunnelling between modes gives 54% of it, or 0.71 W/(m K), which is left out of the shares of the heat above. Our own correction for the longest sound waves, which phono3py's mesh samples poorly, gives 6% of the conductivity. In grains of 100 nm, whose walls scatter every phonon, it is 1.23 W/(m K), or 94% as much. That includes 0.71 W/(m K) of tunnelling, which was calculated again with the walls' scattering added to the modes' widths. Of the heat in those grains, tunnelling aside, half is carried below 84 cm⁻¹ and nine tenths below 498, and the lowest three branches carry 57%. With tunnelling, the conductivity within such a grain is 1.22 W/(m K) along a, 1.22 along b and 1.27 along c. Tunnelling isn't calculated again for the mean values without four-phonon scattering and with one isotope of each element, but is held at 0.71 W/(m K).", "By the fitted force constants, the lowest optical mode at Γ is 129 cm⁻¹, moving the atoms mostly along c, with 52% of its kinetic energy on Li, 36% on In and 12% on O; and the lowest mode of the waves that double the cell, at q = (1/2, 0, 1/2), is 68 cm⁻¹, moving the atoms mostly along c, with 62% of its kinetic energy on In, 23% on Li and 15% on O. A mode can be low because its atoms are heavy, so these shares needn't show which atom is held most loosely.", "At 600 K its phonons are strongly damped. Heat then also shifts their frequencies, which is left out, and can change the value by a third or more.", "A separate calculation of its harmonic spectrum, by frozen waves, found no imaginary mode at its own wavevectors."]}, "run_times": {"this_property": ["Drawing of randomly displaced supercells: 2 s on 4 vCPUs (Intel Xeon).", "r²SCAN single point, 94 runs: from 4 s (24 atoms, 9 k-points) to 35 s (40 atoms, 16 k-points) on 4 vCPUs (Intel Xeon), summing to 18 min.", "r²SCAN DFPT permittivity and Born charges with their ground state (8 atoms, 128 k-points, further k-points of its own for the field's response): 11 s on 4 vCPUs (Intel Xeon).", "phono3py and FourPhonon, phonon Boltzmann transport with three-phonon scattering and randomly sampled four-phonon processes, after a fit of force constants to given forces (8 atoms, 1,210 three-phonon q-points): 3.5 min on 16 vCPUs (AMD EPYC).", "Together these used 2.2 vCPU-hours."]}}